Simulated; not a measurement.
{"step": "RuCl4* + AlH3* → AlH3Cl* + RuCl3*", "face": "RuAl(100)", "about": "Part of a network of reactions for the thermal atomic layer deposition of RuAl on itself. The slab was cut from the crystal at rev-vdW-DF2's lattice (a = 2.993 Å), and is 8.8 Å thick, with its lowest 57% of atoms held and Al outermost. In rev-vdW-DF2 it had the lowest surface energy of 8 endings of 5 low-index faces that aren't polar, each in its smallest cell, at chemical potentials midway between those of the film's equilibria with its two neighbouring solids. In rev-vdW-DF2's tests of this slab with Cl, CO and an adatom, a finer k-mesh than the energies' moved an energy of adsorption by up to 0.02 eV (0.9%), a wider cell (where the site was the same) by 0.02 eV (0.9%), and more held layers by 0.02 eV (1.2%), where the percentages are of those energies' mean size.", "method": "Plane-wave PAW DFT in our DFT code. rev-vdW-DF2 made the structures and vibrations, from starts that learned potentials proposed, and r²SCAN+rVV10, optB88-vdW and RPBE are single points on those structures. optB88-vdW is close kin to rev-vdW-DF2, so their agreement shows little, and RPBE has no dispersion, so it binds large fragments too weakly. A star marks what is adsorbed. Each fragment is alone in its cell on a clean face, where a film that grows is crowded and rough. Energies are electronic, with no zero-point energy unless they say so. The slab is Al48Ru36, with its lowest 48 atoms held, in a cell of 1.07 nm² by 25 Å, with a dipole correction. Its k-mesh is 2×2 shifted for structures and 3×3 for energies, which are extrapolated from a Gaussian smearing of 0.2 eV. Each energy had a search for lower electronic states. rev-vdW-DF2's also tested for a magnet, and the other methods have spin only where it found one. Wavenumbers are with the slab held still, so by the reduced mass the stretch of a bond to one of its atoms is too low, by up to about half where that atom is much the lighter. Reactants and products are each at their lowest found, and apart, from runs that aren't among those timed here. For a metal complex that any cycle doses, a whole silane, H2, O2, O3 and N2O, that is only among the forms in which it lands from the gas. Atoms count as bonded within 1.22 times the sum of their covalent radii plus 0.1 Å, and hollows of different stacking aren't told apart.", "search": "The learned potential PET-MAD began 36 scans and 80 guesses with the bonds half made, and refined the lowest, which it also tried at 24 other places. Another learned potential climbed from 32 copies of the lowest tops. DFT tried 3 of the lowest paths, and a lower one may exist. Moves between sites and conformers are taken to be faster than the step. One calculator jumped between all these structures, which is the likely cause of any warning on its trajectory's energy.", "known_errors": ["Against 15 barriers of small molecules on Ru, Rh, Ir and NiAl, derived from measurements (three are those of functionals that match molecular beams, one of them RPBE), the mean absolute error was 0.41 eV (46% of the mean size) in rev-vdW-DF2, 0.50 (55%) in r²SCAN+rVV10, 0.35 (39%) in optB88-vdW and 0.16 (18%) in RPBE. On average rev-vdW-DF2 put the 7 from the gas 0.56 eV (77%) too low, the 5 splittings on the surface 0.29 eV (31%) too low and the 3 recombinations 0.28 eV (22%) too high. In rev-vdW-DF2, 29 differences between them of over 0.2 eV (0.87 on average) were 58% off, and 86% had the right sign. So rev-vdW-DF2 missed our pass mark (0.2 eV and 25%, with differences under 50% off and 85% right in sign). RPBE met it. Trends between faces are barely tested. No measured case had a halogen, a precursor or a large ligand, or was on Mo or a silicide.", "In all 26 whole reactions that were checked against tabulated enthalpies (of metal halides, carbonyls and RuO₄), all four methods put the way from the gaseous precursor to the film too far uphill, by a mean 1.6 to 1.9 eV a molecule (47% to 57% of the mean size). Their spread doesn't show this error, and how it's shared among the steps is unknown.", "A random 162 steps were searched again on PET-MAD alone, about three times as hard and from another seed. In rev-vdW-DF2 its top was over 0.1 eV lower (about 14% of a typical barrier) in 24, and that much higher in 11. Only 10 of the lower ones were converged saddles that lead to the products, and those were at most 0.5 eV lower.", "As a test of the program alone, VASP made r²SCAN+rVV10 single points on the same structures for 1099 steps of smaller fragments without spin. Its barriers differed from our DFT code's by a mean 0.004 eV (0.6% of their mean size), and by at most 0.03."], "outcome": "The top is a saddle that was converged on DFT's forces, with a negative curvature along its mode. DFT relaxations from its two sides gave the structures before and after it. Those could stop at 0.05 eV/Å, so either may be a shelf and no true minimum.", "top_above_the_reactants_eV": {"rev-vdW-DF2": 0.67, "r²SCAN+rVV10": 0.67, "optB88-vdW": 0.62, "RPBE": 0.76, "range": "0.14 eV, 21% of their mean size (0.05 eV without RPBE)"}, "reaction_energy_eV": {"rev-vdW-DF2": -0.63, "r²SCAN+rVV10": -0.51, "optB88-vdW": -0.64, "RPBE": -0.78, "range": "0.27 eV, 42% of their mean size (0.13 eV without RPBE)", "signs": "agree"}, "rates": {"about": "By transition-state theory, at kT/h over the highest in free energy of the top and the two sides, with no tunnelling, diffusion or count of equivalent paths. Where two fragments meet, a constant is per site, and is to be multiplied by both coverages. The adsorbate's atoms vibrate harmonically on a rigid slab, with imaginary modes and those under 50 cm⁻¹ raised to that, which understates the entropy of what is loosely bound.", "°C": [200, 300, 400], "forward": {"rev-vdW-DF2_zero_point_change_to_the_top_eV": -0.01, "rev-vdW-DF2_prefactor_over_the_top_at_300_°C_per_s": "7.4e+12", "log10_rate_constant_per_s": {"rev-vdW-DF2": [5.8, 7.1, 8.0], "r²SCAN+rVV10": [5.8, 7.0, 7.9], "optB88-vdW": [6.3, 7.5, 8.3], "RPBE": [4.8, 6.2, 7.3], "range": [1.5, 1.3, 1.0], "range_without_RPBE": [0.5, 0.5, 0.4]}}, "backward": {"rev-vdW-DF2_zero_point_change_to_the_top_eV": -0.02, "rev-vdW-DF2_prefactor_over_the_top_at_300_°C_per_s": "3.4e+12", "log10_rate_constant_per_s": {"rev-vdW-DF2": [-1.1, 1.3, 3.0], "r²SCAN+rVV10": [0.1, 2.3, 3.9], "optB88-vdW": [-0.7, 1.7, 3.3], "RPBE": [-3.7, -0.8, 1.2], "range": [3.8, 3.1, 2.7], "range_without_RPBE": [1.2, 1.0, 0.9]}}}, "in_rev-vdW-DF2": {"apart": {"RuCl4*": "Ru to 4 Al; Cl to 1 Al (×4)", "AlH3*": "Al to 4 Al and 1 Ru; H to 1 Al (×2)", "AlH3Cl*": "Al to 4 Al and 1 Ru; Cl to 1 Al; H to 1 Al (×3)", "RuCl3*": "Ru to 4 Al and 1 Ru; Cl to 1 Al (×3)"}, "along_the_path": {"before": {"eV_against_the_top_on_the_structures_mesh": -0.51, "parting_Ru1–Cl3_Å": 2.4, "forming_Cl3–Al6_Å": 4.76, "bonded": "Ru to 4 Al; Cl to 1 Al (×4); Al to 4 Al and 1 Ru; H to 1 Al (×2)"}, "top": {"eV_against_the_top_on_the_structures_mesh": 0.0, "parting_Ru1–Cl3_Å": 3.1, "forming_Cl3–Al6_Å": 3.23, "bonded": "Ru to 4 Al; Cl to 1 Al (×4); Al to 4 Al and 1 Ru; H to 1 Al (×2)"}, "after": {"eV_against_the_top_on_the_structures_mesh": -1.04, "parting_Ru1–Cl3_Å": 4.72, "forming_Cl3–Al6_Å": 2.31, "bonded": "Ru to 4 Al and 1 Ru; Cl to 1 Al (×4); Al to 4 Al and 1 Ru; H to 1 Al (×3)"}}, "at_the_top": {"bonds_to_the_slab_Å": {"Ru1–Al(s)": [2.52, 2.54, 3.12, 3.15], "Cl2–Al(s)": [2.38], "Cl3–Al(s)": [2.36], "Cl4–Al(s)": [2.27], "Cl5–Al(s)": [2.29], "Al6–Al(s)": [2.58, 2.62, 2.92, 2.95], "Al6–Ru(s)": [2.68], "H7–Al(s)": [1.75], "H8–Al(s)": [1.8]}, "own_bonds_Å": {"Ru1–Cl2": 2.36, "Ru1–Cl4": 2.46, "Ru1–Cl5": 2.43, "Al6–H7": 1.74, "Al6–H8": 1.71, "Al6–H9": 1.59}, "bader_charge_e": -3.32, "bader_charges_e": {"Ru1": -0.14, "Cl2": -0.66, "Cl3": -0.78, "Cl4": -0.7, "Cl5": -0.72, "Al6": 2.03, "H7": -0.84, "H8": -0.82, "H9": -0.68}, "work_function_eV": {"clean": 3.36, "with_it": 4.83}, "d_band_centre_of_the_bonded_atoms_when_clean_eV": -1.24, "moment_of_the_cell_μB": 0.53, "largest_move_of_a_slab_atom_Å": 0.3, "wavenumbers_cm-1": "112i 45 62 71 94 127 143 155 156 168 194 206 224 228 243 255 261 311 376 495 617 712 1132 1309 1356 1424 1838", "structure_Å": "Ru1 0.00 0.00 1.92; Cl2 -2.30 0.00 2.44; Cl3 -0.35 -3.05 2.29; Cl4 -0.04 2.41 2.41; Cl5 2.38 0.26 2.31; Al6 -3.24 -4.35 1.71; H7 -4.94 -4.72 1.82; H8 -3.48 -2.66 1.88; H9 -2.58 -5.25 2.84; Al(s) 0.75 -1.56 0.06; Al(s) -0.09 2.57 0.15; Al(s) 2.42 0.90 0.11; Al(s) -1.77 0.11 0.12; Al(s) -0.77 -3.95 0.14; Ru(s) -2.96 -4.45 -0.96; Al(s) -3.43 -2.26 0.12; Al(s) -5.19 -4.91 0.10; Al(s) -2.55 -6.64 0.03"}}, "doubts": ["Some of these results are doubtful; see the notes after them."], "notes_on_the_results": {"doubts": ["RuCl3* is 0.34 eV higher in rev-vdW-DF2 in the lowest pose found with no bond past the usual limit."]}, "run_times": ["a search for a fragment's poses with the learned potential PET-MAD (89 atoms): 289 s on 16 vCPUs (AMD EPYC).", "a search for a step's saddles with the learned potential PET-MAD (93 atoms): 2,928 s on 16 vCPUs (AMD EPYC).", "rev-vdW-DF2 search for a saddle and its ends in our DFT code, with the learned potential PET-MAD choosing the steps, 2 runs (93 atoms): 707 to 919 s each on 16 vCPUs (AMD EPYC).", "rev-vdW-DF2 relaxation of a slab in our DFT code (84 atoms): 28 s on 16 vCPUs (AMD EPYC).", "rev-vdW-DF2 single point on a slab in our DFT code, with a search for lower electronic states, 3 runs (84 to 93 atoms): 19 to 454 s each on 16 vCPUs (AMD EPYC).", "r²SCAN+rVV10 single point on a slab in our DFT code, with a search for lower electronic states, 2 runs (84 to 93 atoms): 89 to 448 s each on 16 vCPUs (AMD EPYC).", "optB88-vdW single point on a slab in our DFT code, with a search for lower electronic states, 2 runs (84 to 93 atoms): 42 to 341 s each on 16 vCPUs (AMD EPYC).", "RPBE single point on a slab in our DFT code, with a search for lower electronic states, 2 runs (84 to 93 atoms): 21 to 209 s each on 16 vCPUs (AMD EPYC).", "searches for saddles and their ends with a learned potential, and not DFT (93 atoms): 36 s on one shared H100.", "rev-vdW-DF2 force constants of an adsorbate by finite differences in our DFT code, 2 runs (93 atoms): 397 to 528 s each on 16 vCPUs (AMD EPYC)."]}